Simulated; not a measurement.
{"formula": "Na2Mg(CO3)2", "space_group": "R-3", "property": "spin–orbit splittings at the band edges", "method": {"name": "r²SCAN with spin–orbit coupling", "program": "dft", "known_error": "In our tests on 11 semiconductors with no atom heavier than tellurium, r²SCAN's split-off energies were typically 5% under the measured ones (in Carrier and Wei, arXiv:cond-mat/0403409), while its gaps are usually too narrow, and its spin splittings have had only one test against measurement (Sakano et al., arXiv:1205.3005)."}, "notes": ["The bands, and so the gap, were made self-consistent with spin–orbit coupling, with no atom moved.", "The crystal has an inversion, which with time reversal keeps every level twofold, so no band's spins are split.", "Coordinates of k are in the reciprocal axes of the conventional cell.", "The remaining notes are on the crystal's structure and ground state.", "The gap in r²SCAN is typically 20 to 30% too narrow, by our tests."], "values": {"r²SCAN_gap_without_the_coupling_eV": 5.28, "r²SCAN_gap_with_the_coupling_eV": 5.28, "valence_top_at": "zone-boundary point k = (0.5, 0, 0.5)", "conduction_bottom_at": "Γ", "valence_spin_splitting_meV": 0, "valence_spin_splitting_coefficient_α_eV_Å": 0, "conduction_spin_splitting_meV": 0, "conduction_spin_splitting_coefficient_α_eV_Å": 0}, "structure": {"cell": {"a": 4.929, "c": 16.25}, "sites": [["Na", "6c", 0, 0, 0.1979], ["Mg", "3a", 0, 0, 0], ["C", "6c", 0, 0, 0.4097], ["O", "18f", 0.0432, 0.451, 0.2556]], "relaxed_in": "r²SCAN", "starting_structure": "a measured one from the Crystallography Open Database"}, "ground_state": {"method": "r²SCAN", "program": "dft", "energy_above_hull_meV_per_atom": 0, "magnetic_order": "none"}, "notes_on_the_results": {"notes": ["Without the coupling, neither edge is a threefold level that lies clear of the other bands, so no split-off energy is given."]}, "run_times": {"this_property": ["r²SCAN+SOC single point with band energies (11 atoms, 98 k-points, with a search for the band edges over many further k-points): 7 s on 16 vCPUs (AMD EPYC)."]}}